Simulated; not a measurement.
{"formula": "InSb", "space_group": "Cmcm", "property": "phonon-limited electrical resistivity", "method": {"name": "Harmonic phonons and their coupling to the electrons by linear response in PBEsol, with spin–orbit coupling, and then the Boltzmann equation, whose result our own script scales to the converged plasma energy", "program": "dft", "known_error": "In our tests on 16 heavy metals it gave 0.6 to 1.3 times the measured resistivities, and typically 0.85 times."}, "notes": ["The mesh of phonons stands for a supercell 13 Å wide. The electrons' smearing of 0.4 eV, with which the phonons were calculated, can hide a weak charge-density wave. For the sums over the Fermi surface, the phonons and their coupling were interpolated onto a much denser mesh.", "The resistivity that is given without an axis is the inverse of the conductivity's mean over directions, the mean free path is a mean too, and the plasma energy a root mean square.", "In our tests on 19 superconductors, which were without spin–orbit coupling, λ in PBEsol missed the value inferred from experiment by a factor of 1.4 on average.", "It's in PBEsol since we don't run r²SCAN's linear response with spin–orbit coupling.", "The remaining notes are on the crystal's structure and ground state.", "A real form can lie above another if it is made at high pressure or temperature. DFT can also misrank two forms, as r²SCAN puts rutile above anatase, and hcp Co above bcc."], "caution": "Some of these results are doubtful; see the notes after them.", "structure": {"cell": {"a": 6.008, "b": 6.187, "c": 18.036}, "sites": [["In", "4c", 0, 0.0574, 0.25], ["In", "8f", 0, 0.4291, 0.0891], ["Sb", "4c", 0, 0.5546, 0.25], ["Sb", "8f", 0, 0.0707, 0.576]], "relaxed_in": "r²SCAN+rVV10", "starting_structure": "a calculated one from the Materials Project"}, "values": {"resistivity_300K_microohm_cm": 21, "resistivity_by_axis_300K_microohm_cm": {"a": 15, "b": 22, "c": 39}, "resistivity_rise_300K_percent_per_K": 0.34, "resistivity_77K_microohm_cm": 4.7, "resistivity_of_8nm_wire_along_best_of_three_axes_300K_microohm_cm": 22, "current_weighted_mean_free_path_300K_nm": 8.0, "drude_lifetime_300K_fs": 6.8, "electronic_thermal_conductivity_by_wiedemann_franz_300K_W_per_m_K": 34, "plasma_energy_eV": 5.8, "plasma_energy_by_axis_eV": {"a": 6.8, "b": 6.0, "c": 4.4}, "root_mean_square_fermi_speed_1e6_m_per_s": 1.0, "states_of_both_spins_at_fermi_level_per_eV_per_atom": 0.35, "electron_phonon_coupling_lambda": 0.61, "transport_electron_phonon_coupling": 0.62, "phonon_energy_below_which_half_of_the_transport_coupling_lies_meV": 7.8, "phonon_energy_below_which_half_of_the_resistivity_at_77K_lies_meV": 6.9}, "ground_state": {"method": "r²SCAN+rVV10", "program": "dft", "energy_above_hull_meV_per_atom": 136, "magnetic_order": "none"}, "notes_on_the_results": {"notes": ["The values aren't for the structure given, but for the one to which it relaxes again in PBEsol without dispersion forces or spin–orbit coupling, where its volume is 3.0% smaller, its cell's proportions change by 4% and its atoms move by up to 0.17 Å.", "In μΩ cm, the resistivity is 1207 times the transport coupling, λ_tr, over the square of the plasma energy in eV, times 0.99 for how fully 300 K excites the phonons, and times 0.98 for the rest: the current favours the states that scatter least, and the bands change within kT of the Fermi level. The rise with temperature and the value at 77 K are by Ziman's formula, which at 77 K lay 10 to 80% above the full Boltzmann equation in our tests.", "The wire is a square one along a, the best of three directions at right angles, whose walls scatter every electron diffusely. Wires in other directions may differ: in our two tests on cubic metals, they gave up to 7% more in NiAl, and about twice as much in ReO₃.", "The mean free path isn't scaled to the converged plasma energy, and its convergence with the mesh for the Fermi surface wasn't checked. With an eighth of the points on the mesh for the Fermi surface, the resistivity comes out within 1%, and the wire's differs by under 1%. The full mesh's density of states is within 3% of the converged one. The phonons' own mesh wasn't refined. The phonons were calculated directly at none of the wavevectors that would double the primitive cell, so an instability there could be missed.", "The remaining notes are on the crystal's structure and ground state.", "The crystal lies 136 meV per atom above another structure of this formula, a measured one (COD 9008853) in space group F-43m."]}, "run_times": {"this_property": ["PBEsol single point, 2 runs (12 atoms): 7 s (32 k-points) and 27 s (288 k-points) on 4 vCPUs (Intel Xeon 6975P-C).", "PBEsol relaxation (12 atoms, 144 k-points, 12 steps): 67 s on 4 vCPUs (Intel Xeon 6975P-C).", "PBEsol relaxation (12 atoms, 288 k-points, 6 steps): 4 s on one H100 GPU.", "PBEsol+SOC DFPT electron–phonon coupling with its ground state, Boltzmann resistivity and Eliashberg equations (12 atoms, 243 k-points, 9-point q-mesh, 4,608-point fine k- and q-mesh): 63 min on 60 vCPUs (AMD EPYC).", "Together these used 63 vCPU-hours and 4 s of an H100."]}}